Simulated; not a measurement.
{"formula": "Cs2TlTiOF5", "space_group": "I4mm", "property": "spin–orbit splittings at the band edges", "method": {"name": "r²SCAN with spin–orbit coupling", "program": "dft", "known_error": "In our tests on 11 semiconductors with no atom heavier than tellurium, r²SCAN's split-off energies were typically 5% under the measured ones (in Carrier and Wei, arXiv:cond-mat/0403409), while its gaps are usually too narrow, and its spin splittings have had only one test against measurement (Sakano et al., arXiv:1205.3005)."}, "notes": ["The bands, and so the gap, were made self-consistent with spin–orbit coupling, with no atom moved.", "Coordinates of k are in the reciprocal axes of the conventional cell.", "The remaining notes are on the crystal's structure and ground state.", "In a wide-gap oxide of Ti, V, Nb, Ta, Mo or W, the gap in r²SCAN is typically 0 to 15% below the measured edge of absorption, by our tests."], "structure": {"cell": {"a": 6.54, "c": 9.185}, "sites": [["Cs", "4b", 0, 0.5, 0], ["Tl", "2a", 0, 0, 0.2447], ["Ti", "2a", 0, 0, 0.7647], ["O", "2a", 0, 0, 0.9504], ["F", "2a", 0, 0, 0.5365], ["F", "8c", 0.2083, 0.2083, 0.741]], "relaxed_in": "r²SCAN", "starting_structure": "a calculated one from the Open Quantum Materials Database"}, "values": {"r²SCAN_gap_without_the_coupling_eV": 3.81, "r²SCAN_gap_with_the_coupling_eV": 3.8, "valence_top_at": "zone-boundary point k = (0.5, 0, 0.5)", "conduction_bottom_at": "near k = (0.6, 0, 0.02)", "valence_spin_splitting_meV": 0, "valence_spin_splitting_coefficient_α_eV_Å": "under 0.05", "conduction_spin_splitting_meV": 9}, "ground_state": {"method": "r²SCAN", "program": "dft", "energy_above_hull_meV_per_atom": 0, "magnetic_order": "none"}, "notes_on_the_results": {"notes": ["Without the coupling, neither edge is a threefold level that lies clear of the other bands, so no split-off energy is given.", "Spins at the valence edge: the band's two branches lie within 1 meV of each other. Near the zone-boundary point k = (0.5, 0, 0.5) they have no splitting that is linear in k, or one with a coefficient under 0.05 eV Å. The fit gives about 0.025, which is too small to be resolved here.", "Spins at the conduction edge: the band's two branches lie 8.9 meV apart. The edge is a valley away from the k-points at which time reversal makes them meet, so it has no linear coefficient."]}, "run_times": {"this_property": ["r²SCAN+SOC single point with band energies (10 atoms, 75 k-points, with a search for the band edges over many further k-points): 18 s on 16 vCPUs (AMD EPYC)."]}}